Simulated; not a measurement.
{"formula": "Sc5Sb4S", "space_group": "I4/mmm", "property": "electric field gradients and quadrupole couplings", "method": {"name": "r²SCAN", "program": "dft", "known_error": "In our tests on 74 crystals, 83 quadrupole couplings of various elements lay typically 10% from the measured ones, and within 25% four times in five, though small ones can be far off."}, "notes": ["The gradients are for atoms at rest. Vzz is the tensor's principal value of largest size. A coupling is the size of eQVzz/h, for the isotope's tabulated quadrupole moment Q (Stone, IAEA, INDC(NDS)-0833, 2021). A site's number counts its element's sites in the structure's order.", "Spin–orbit coupling is left out, which can move the gradients at and beside Sb. In our tests it moved some heavy elements' by next to nothing, and Bi's in Bi₂Se₃ by over half."], "caution": "Some of these results are doubtful; see the notes after them.", "structure": {"cell": {"a": 4.088, "c": 28.708}, "sites": [["Sc", "2a", 0, 0, 0], ["Sc", "4e", 0, 0, 0.2011], ["Sc", "4e", 0, 0, 0.4087], ["Sb", "4e", 0, 0, 0.0985], ["Sb", "4e", 0, 0, 0.3035], ["S", "2b", 0, 0, 0.5]], "relaxed_in": "r²SCAN", "starting_structure": "a calculated one from the Alexandria database"}, "values": {"sites": {"Sc1": {"Vzz_1e21_V_per_m2": -5.5, "asymmetry": 0.0, "isotope": "45Sc", "quadrupole_coupling_size_MHz": 29.3, "highest_NQR_line_MHz": 6.27}, "Sc2": {"Vzz_1e21_V_per_m2": 1.13, "asymmetry": 0.0, "isotope": "45Sc", "quadrupole_coupling_size_MHz": 6.03, "highest_NQR_line_MHz": 1.29}, "Sc3": {"Vzz_1e21_V_per_m2": 0.67, "asymmetry": 0.0, "isotope": "45Sc", "quadrupole_coupling_size_MHz": 3.58, "highest_NQR_line_MHz": 0.768}, "Sb1": {"Vzz_1e21_V_per_m2": -1.89, "asymmetry": 0.0, "Vzz_axis": "along c (towards a neighbouring Sc)", "isotope": "121Sb", "quadrupole_coupling_size_MHz": 24.8, "highest_NQR_line_MHz": 7.43}, "Sb2": {"Vzz_1e21_V_per_m2": 3.33, "asymmetry": 0.0, "Vzz_axis": "along c (towards a neighbouring Sc)", "isotope": "121Sb", "quadrupole_coupling_size_MHz": 43.8, "highest_NQR_line_MHz": 13.1}, "S": {"Vzz_1e21_V_per_m2": -3.06, "asymmetry": 0.0, "isotope": "33S", "quadrupole_coupling_size_MHz": 5.14, "highest_NQR_line_MHz": 2.57}}}, "ground_state": {"method": "r²SCAN", "program": "dft", "energy_above_hull_meV_per_atom": 52, "magnetic_order": "none"}, "notes_on_the_results": {"notes": ["By Löwdin's projections, Sb1's p orbital along the axis of Vzz holds 1.37 electrons, and the two across it 1.35 each on average; Sb2's p orbital along the axis of Vzz holds 1.36 electrons, and the two across it 1.36 each on average. These counts move charge from anions to cations, so they compare only between sites with like neighbours, and to about 0.03 electron. In our tests an imbalance of under 0.2 electron followed the gradient poorly.", "At Sc1, Sc2, Sc3 and S, a coarser mesh of k-points may change the gradient by up to a quarter, or by 0.04 × 10²¹ V/m² where it is small."]}, "run_times": {"this_property": ["r²SCAN single point with electric field gradients, 2 runs (10 atoms): 13 s (1,024 k-points) and 14 s (1,600 k-points) on 16 vCPUs (AMD EPYC).", "r²SCAN single point (10 atoms, 400 k-points): 24 s on 4 vCPUs (AMD EPYC).", "Together these used 8.8 vCPU-minutes."]}}